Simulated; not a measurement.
{"formula": "Ba2Bi2O5", "space_group": "P2_1/c", "property": "core-level binding energy in X-ray photoemission", "of": {"line": "Ba 3d5/2"}, "method": {"name": "HSE06 without the valence electrons' spin–orbit coupling, with a core electron taken out of one atom in a supercell of 36 atoms, and the valence electrons relaxed (ΔSCF)", "program": "dft", "known_error": "In our tests without moments, this calculation in HSE06 put 15 measured lines of elements past Ti too low by 0.4 to 2.8 eV, and in our runs it put the 3d lines of Ba and Cs about 5 eV below estimates that add r²SCAN's shift to the metal's measured line, so only differences between one element's crystals should be set against measurements."}, "notes": ["The hole leaves the supercell charged. The DFT code adds 0.50 eV for its periodic images, with the electrons' permittivity of 4.4 to 5.2 that it gives in r²SCAN.", "Counted from the valence band's top, an energy tells as much of that top as of the atom's charge, and a spectrum that is counted from the Fermi level would lie higher.", "The energies are the calculation's own, with no measured line to set their scale. In the supercell, the DFT code's search for a lower state of the electrons was off. Satellites, vibrations and surfaces are left out.", "The remaining notes are on the crystal's structure and ground state.", "With spin–orbit coupling a gap in r²SCAN is usually too narrow, so it needn't be nearer the real one than the gap without."], "caution": "The crystal's structure or ground state is in some doubt; see the notes after the results.", "values": {"binding_energy_from_the_valence_band_top_eV": 774.11, "counted_from": "the valence band's top"}, "structure": {"cell": {"a": 7.415, "b": 7.543, "c": 6.167, "beta": 100.4}, "sites": [["Ba", "4e", 0.3664, 0.0759, 0.2243], ["Bi", "4e", 0.1293, 0.6199, 0.2298], ["O", "2a", 0, 0, 0], ["O", "4e", 0.3089, 0.7313, 0.961], ["O", "4e", 0.3138, 0.0874, 0.7567]], "relaxed_in": "r²SCAN", "starting_structure": "a calculated one from the Materials Project"}, "ground_state": {"method": "r²SCAN", "program": "dft", "energy_above_hull_meV_per_atom": 0, "magnetic_order": "none"}, "notes_on_the_results": {"notes": ["The same calculation in plain r²SCAN gives 777.45 eV. Part of that difference is the core's own, and alike in all of the element's crystals.", "The remaining notes are on the crystal's structure and ground state.", "Learned potentials relaxed some other structures of this formula and put them higher, and DFT didn't calculate them, so one may still be lower.", "Without spin–orbit coupling, a wide gap in r²SCAN of an oxide of Bi is typically within about 10% of the measured edge of absorption."]}, "run_times": {"this_property": ["HSE06 single point (18 atoms, 16 k-points): 19 s on 16 vCPUs (AMD EPYC).", "r²SCAN DFPT permittivity and Born charges with their ground state (18 atoms, 60 k-points, 60-point k-mesh for the density and further k-points of its own for the field's response): 25 s on 16 vCPUs (AMD EPYC).", "pydefect, image-charge correction: 2 s on 4 vCPUs (AMD EPYC).", "HSE06 ΔSCF core-level binding energy from a ground state and a spin-polarised core-hole run (36 atoms, 8 k-points): 18 min on 16 vCPUs (AMD EPYC).", "r²SCAN single point (18 atoms, 16 k-points): 6 s on 4 vCPUs (AMD EPYC).", "r²SCAN ΔSCF core-level binding energy from a ground state and a spin-polarised core-hole run (36 atoms, 8 k-points): 55 s on 16 vCPUs (AMD EPYC).", "Together these used 5.4 vCPU-hours."]}}